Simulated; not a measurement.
{"formula": "SrAg8Ga4", "space_group": "I4/mmm", "property": "electric field gradients and quadrupole couplings", "method": {"name": "r²SCAN", "program": "dft", "known_error": "In our tests on 74 crystals, 83 quadrupole couplings of various elements lay typically 10% from the measured ones, and within 25% four times in five, though small ones can be far off."}, "notes": ["The gradients are for atoms at rest. Vzz is the tensor's principal value of largest size. A coupling is the size of eQVzz/h, for the isotope's tabulated quadrupole moment Q (Stone, IAEA, INDC(NDS)-0833, 2021). A site's number counts its element's sites in the structure's order."], "caution": "Some of these results are doubtful; see the notes after them.", "values": {"sites": {"Sr": {"Vzz_1e21_V_per_m2": -0.52, "asymmetry": 0.0, "isotope": "87Sr", "quadrupole_coupling_size_MHz": 3.82, "highest_NQR_line_MHz": 0.637}, "Ag1": {"Vzz_1e21_V_per_m2": 2.4, "asymmetry": 0.96}, "Ag2": {"Vzz_1e21_V_per_m2": -3.65, "asymmetry": 0.02}, "Ga": {"Vzz_1e21_V_per_m2": -2.21, "asymmetry": 0.08, "Vzz_axis": "at 83° to its shortest bond (to Ga)", "isotope": "69Ga", "quadrupole_coupling_size_MHz": 9.16, "highest_NQR_line_MHz": 4.58}}}, "structure": {"cell": {"a": 9.472, "c": 5.287}, "sites": [["Sr", "2a", 0, 0, 0], ["Ag", "8i", 0.3517, 0, 0], ["Ag", "8j", 0.2799, 0.5, 0], ["Ga", "8f", 0.25, 0.25, 0.25]], "relaxed_in": "r²SCAN", "starting_structure": "a calculated one from the Alexandria database"}, "ground_state": {"method": "r²SCAN", "program": "dft", "energy_above_hull_meV_per_atom": 49, "magnetic_order": "none"}, "notes_on_the_results": {"notes": ["Among the atoms of Ga, Vzz lies along 4 different directions.", "By Löwdin's projections, Ga's p orbital along the axis of Vzz holds 0.96 electrons, and the two across it 0.87 each on average. These counts move charge from anions to cations, so they compare only between sites with like neighbours, and to about 0.03 electron. In our tests an imbalance of under 0.2 electron followed the gradient poorly.", "At Sr, Ag1 and Ag2, a coarser mesh of k-points may change the gradient by up to a quarter, or by 0.04 × 10²¹ V/m² where it is small.", "Where the asymmetry is near 1, Vzz's sign and axis say little."]}, "run_times": {"this_property": ["r²SCAN single point with electric field gradients (13 atoms, 768 k-points): 27 s on 16 vCPUs (Intel Xeon).", "r²SCAN single point with electric field gradients (13 atoms, 360 k-points): 40 s on 4 vCPUs (Intel Xeon).", "r²SCAN single point (13 atoms, 360 k-points): 68 s on 4 vCPUs (Intel Xeon).", "Together these used 14 vCPU-minutes."]}}